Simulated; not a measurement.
{"property": "XPS core-level shifts at a defect", "host": "SiGe, ordered as zinc blende (the real alloy is random)", "formula": "SiGe", "space_group": "F-43m", "defect": "Rh on a site of Si", "symbol": "Rh_Si(-1)", "charge": -1, "series": ["Core-level shifts of the host's atoms around a guest on a site of Si in SiGe, ordered as zinc blende (the real alloy is random)"], "method": "Every value is calculated by DFT, and not measured, in the plane-wave PAW program VASP 6.6.1. The cell has 216 sites, on a lattice from r²SCAN in our DFT code, with one mean-value k-point, a cutoff of 410 eV, a finer grid for the density than usual and the PAW files Ge_GW, Rh_pv and Si_GW. The Ge that gets a hole has Ge_d_GW instead, whose d shell is in the valence, both with the hole and without, but not in the relaxation or the table of atoms. The start is the lowest state of this charge in an earlier search of many sites, shapes and spins, in r²SCAN and HSE06. Its relaxation is in the meta-GGA r²SCAN, as a closed shell. That state's bonds, charges and core levels are used to choose at most three atoms, within 5.5 Å of the defect. On that structure, r²SCAN, the screened hybrid HSE06 and the GGA PBEsol give each one's binding energy as the difference of two total energies (ΔSCF), without and with a whole core hole. Its electron leaves the cell, the valence electrons relax, and the atoms and the other core electrons are held. The hole has no spin, and there is no spin–orbit coupling. Such an energy holds a constant of the PAW file, so only its shift is given, from a reference in the same supercell. Our own code aligns each cell with the perfect one by its far atoms' core levels, and takes out the potential of a charged defect's images, as Kumagai and Oba's point charges (Phys. Rev. B 89, 195205) in the crystal's calculated static permittivity. Bader charges are from critic2, with the smooth valence density summed in the whole density's basins, so they can differ from all-electron ones. The warm-ups start from neutral atoms' density, which in a charged cell draws a harmless warning from VASP's mixer (BRMIX).", "definitions": "A positive shift is to a higher binding energy. It's that between two peaks of one sample, with one Fermi level, in the limit of few defects. A defect that moves the Fermi level also moves all the peaks together, which isn't counted. A charged defect's own potential is counted, with no screening by free carriers or by a nearby defect of the other sign. The initial-state part is from the Kohn–Sham core level in the ground state, and the screening part is the rest, which is negative where the electrons screen the hole better than at the reference. The final state is the one that an SCF with a closed shell reached, and there are no satellites, widths or intensities. Few atoms lie beside a dilute defect, so a shift doesn't show that its peak could be seen. A small v is a vacancy.", "lab_check": "This method missed its lab check, whose mark was a mean miss of 25%. On 36 shifts of a host's atom with one or two known bonds changed, r²SCAN's mean miss was 0.63 eV, or 56% of the measured shifts' mean size (59% in HSE06 and 52% in PBEsol). Of the 34 that were measured at 0.3 eV or more, it gave 33 the right sign and 1 almost no shift, but it gave the smaller shift of Si–H in silicon the wrong sign. All are lines of O, C, Si, Ge or As, so no metal's line was checked, and none was measured at a lone defect in a bulk crystal. They are of the same bond at a surface, at an interface or in a film, where its strain, screening and charge differ. Our shift was too large in 13 of the 14 where our defect was charged (mostly O–H), and too small in 15 of the 22 where it was neutral. On 6 shifts between two forms of a guest, mostly in heavily doped or implanted samples, r²SCAN's mean miss was 2.55 eV (89%), with every sign right. Most of that miss is from two shifts in SiO₂ between forms of opposite charge, which it made about 2.5 times too large.", "known_error": "In our tests in r²SCAN, a cell about twice as large moved 35 shifts at 16 charged defects by a mean 0.02 eV (1.5% of their mean size) and at most 0.08, and 12 shifts at 6 neutral ones by a mean 0.04 eV (6%) and at most 0.15, at a deep defect in silicon. A cutoff of 600 eV with harder PAW files for the light elements moved 20 shifts by a mean 0.01 eV (0.7%). Like atoms' core levels in the perfect cells differ by up to 0.04 eV, and mostly by under 0.01, so a shift of under 0.1 eV means little. Searching 47 defects again, with three times the random moves, found a state that was over 0.1 eV lower at 5 of their 154 stable charges (3%), all in oxides.", "notes": ["In the search for starts, the same atoms had a lower state as another defect, so this one is metastable.", "Rh's own line isn't given, as this defect is the reference for Rh's other forms in this crystal.", "With one k-point, atoms that should be alike beside a deep defect in silicon can differ in their places and shifts, and the most shifted of them is the one given. This host's narrow gap probably gives it the same error.", "In our tests on a few gas molecules, the frozen core of this PAW file for Si made Si 2p shifts about 10% larger than all-electron ΔSCF's in PySCF with bonds to F or Cl, and about 20% with bonds to O."], "lines": [{"line": "Ge 2p", "atom": "Ge3", "which": "the Ge whose bonds the defect changes most, or one of several such, which is on or near a site of its own, 2.4 Å from the nearest part of the defect", "neighbours_in_r²SCAN": "1 Rh at 2.36 Å and 3 Si at 2.42 to 2.43 Å", "Bader_charge_in_r²SCAN_e": 0.03, "against": "the line of Ge in the perfect crystal", "shift_eV": {"r²SCAN": -0.45, "HSE06": -0.4, "PBEsol": -0.43}, "agreement_between_methods": "The three methods agree on the sign. They span 0.05 eV, or 12% of their mean size.", "parts_in_r²SCAN_eV": {"initial_state": -0.4, "screening": -0.05}, "alignment_and_images_included_in_r²SCAN_eV": -0.19, "reference_sites_in_r²SCAN": [{"neighbours": "4 Si at 2.40 Å", "Bader_charge_e": -0.35}]}, {"line": "Ge 2p", "atom": "Ge5", "which": "of the Ge at and around the defect, the one with the largest initial-state shift, which is on or near a site of its own, 2.4 Å from the nearest part of the defect", "neighbours_in_r²SCAN": "3 Si at 2.33 to 2.41 Å and 1 Rh at 2.36 Å", "Bader_charge_in_r²SCAN_e": -0.24, "against": "the line of Ge in the perfect crystal", "shift_eV": {"r²SCAN": -0.97, "HSE06": -0.98, "PBEsol": -0.89}, "agreement_between_methods": "The three methods agree on the sign. They span 0.09 eV, or 10% of their mean size.", "parts_in_r²SCAN_eV": {"initial_state": -0.86, "screening": -0.11}, "alignment_and_images_included_in_r²SCAN_eV": -0.19, "reference_sites_in_r²SCAN": [{"neighbours": "4 Si at 2.40 Å", "Bader_charge_e": -0.35}]}, {"line": "Si 2p", "atom": "Si17", "which": "of the Si at and around the defect, the one with the largest initial-state shift, which is on or near a site of its own, 4.1 Å from the nearest part of the defect", "neighbours_in_r²SCAN": "4 Ge at 2.33 to 2.40 Å", "Bader_charge_in_r²SCAN_e": 0.42, "against": "the line of Si in the perfect crystal", "shift_eV": {"r²SCAN": -0.49, "HSE06": -0.49, "PBEsol": -0.46}, "agreement_between_methods": "The three methods agree on the sign. They span 0.03 eV, or 6% of their mean size.", "parts_in_r²SCAN_eV": {"initial_state": -0.47, "screening": -0.02}, "alignment_and_images_included_in_r²SCAN_eV": -0.18, "reference_sites_in_r²SCAN": [{"neighbours": "4 Ge at 2.40 Å", "Bader_charge_e": 0.35}]}], "structure_in_r²SCAN": {"shape": "One Rh lies on a 4-fold site of Si, with 4 Ge at 2.34 to 2.36 Å.", "largest_force_eV_per_Å": 0.03, "triplet_above_the_closed_shell_at_this_structure_and_k_point_eV": 0.47, "primitive_cell_Å": ["2.7734 -2.7734 0.0000", "-2.7734 0.0000 -2.7734", "2.7734 2.7734 0.0000"], "supercell_matrix": [[3, 6, 3], [3, 0, 3], [3, 0, -3]], "nearest_image_Å": 16.6}, "run_times": ["r²SCAN relaxation in VASP, with core levels and a triplet's single point (216 atoms): 2,030 s on 16 vCPUs (AMD EPYC).", "r²SCAN relaxation of the perfect cell in VASP, with core levels (216 atoms): 697 s on 16 vCPUs (AMD EPYC).", "r²SCAN single point in VASP, and its Bader charges in critic2, 2 runs (216 atoms): 830 to 859 s each on 16 vCPUs (AMD EPYC).", "r²SCAN single points without a core hole and with each, in VASP, from a semilocal warm-up, 5 runs (216 atoms): 925 to 1,071 s each on 16 vCPUs (AMD EPYC, Intel Xeon).", "HSE06 single point without a core hole, in VASP, from a semilocal warm-up, 5 runs (216 atoms): 1,631 to 3,167 s each on 16 vCPUs (AMD EPYC, Intel Xeon).", "HSE06 single point with a core hole, in VASP, from a semilocal warm-up, 5 runs (216 atoms): 1,538 to 2,366 s each on 16 vCPUs (AMD EPYC).", "PBEsol single points without a core hole and with each, in VASP, from a semilocal warm-up, 5 runs (216 atoms): 280 to 514 s each on 16 vCPUs (AMD EPYC, Intel Xeon).", "PBEsol single point without a core hole, in VASP, from a semilocal warm-up (216 atoms): 227 s on 16 vCPUs (Intel Xeon)."]}